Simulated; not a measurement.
{"title": "On LiF(100), one Li atom takes 2 NH₃", "sort": "ligand addition", "process": "A model of a step in thermal atomic layer etching. Materials and reagents are varied systematically, so this pair needn't be a known or workable etch.", "surface": "LiF(100). The reacting atom is one of the top Li atoms, chosen for its low coordination. It starts with 5 F as neighbours, of which no F is terminal.", "notation": "Each energy is that of its equation's right side less the left, so it's negative where energy is released. What isn't in square brackets is a gas.", "series": [{"series": "On fluorides and fluorinated surfaces, a metal atom takes 2 NH₃", "what_changes": "the surface", "here": "LiF(100)"}, {"series": "On LiF(100), one Li atom takes 2 of a neutral base", "what_changes": "the ligand", "here": "NH₃"}, {"series": "On LiF(100), one Li atom takes one NH₃ after another", "what_changes": "their number", "here": 2}], "method": {"slab": "The slab was cut from the crystal, at r²SCAN+rVV10's lattice, as a stoichiometric and nonpolar one whose ending the learned potential PET-MAD chose. Both its sides were relaxed in r²SCAN+rVV10 before its lowest atoms were held. For this record DFT relaxed all but the 60 held atoms of the slab's 150 (Li₇₅F₇₅), in a periodic cell of 11.58 by 11.58 Å at 118° (1.18 nm²) that is 27.5 Å high.", "dft": "Plane-wave PAW DFT in our DFT code, with a cutoff of 570 eV (around which the plane waves fade out), the Γ point alone, Gaussian smearing of 0.02 eV and a dipole correction. Each gas is one molecule in a box, at the same cutoff. Structures were converged on r²SCAN+rVV10's own forces, to 0.03 eV/Å unless a doubt says otherwise, by our optimiser, in which a learned potential only chooses the next point. Each energy is then a single point with a search for lower electronic states, magnetic ones included. The values in HSE06-D3(BJ), rev-vdW-DF2, RPBE and ωB97M-V are such single points on r²SCAN+rVV10's structures, and not those methods' own minima or saddles. RPBE has no dispersion term, so can put a state that dispersion binds, as it does a large adsorbed molecule, far too high.", "search": "Each changed surface was searched with the potential PET-MAD-S 1.6, learned from r²SCAN without spin, with D3(BJ) added, in 144 to 480 relaxations from random starts, short hot dynamics, ligands placed anew and hops of anions. Only forms in which every ligand is whole and bonded to the reacting atom, and no other metal atom has moved by over 1.6 Å, were counted. Those counts include a deeper search, from new starts and with more moves of anions, for the surface without its Li atom and 1 F. The vacancy was also searched without the limit on moves, which gained 0.1 eV at most. Molecules' shapes and spins were searched with the learned potential OrbMol-v2. DFT relaxed the lowest one or few of each, and its own lowest is given. A lower form may exist.", "crystal": "The bulk crystal is LiF in the space group Fm-3m, relaxed in r²SCAN+rVV10, with a 9×9×9 mesh of k-points."}, "known_errors": ["This sort of step hasn't been checked against measurements on surfaces.", "A search with twice the effort and another seed led DFT to a form of one of the changed surfaces over 0.1 eV lower in 11 of 46 repeated cases (by up to 1.33 eV). Those repeats were made without any deeper search. On halides, slabs with 1.5 to 2.1 times the atoms changed 12 cases' energies by 0.076 eV on average (2.1% of their mean size), and by at most 0.22. VASP, on the same structures and where it found the same total moments, changed 26 cases' energies by 0.035 eV on average (1.3% of their mean size), and by at most 0.18. A finer k-mesh changed 24 cases' energies by 0.007 eV on average (0.2% of their mean size), and by at most 0.08.", "With two or more ligands on the atom, one search alone can miss a far lower form. ", "Molecules and crystals passed our check of the changes between like cases, against measured or tabulated enthalpies, which include the vibrations that these energies lack. r²SCAN+rVV10's mean errors, with their shares of the enthalpies' mean size, were 0.17 eV (5%) for 19 sublimations of halides, 0.10 eV (9%) for 13 gaseous dimers and adducts, 0.31 eV (33%) for 9 gas reactions that each exchange two to four F for Cl (half of it from InF₃ alone) and 0.33 eV (35%) for 4 reactions that form gaseous acetylacetonates. In the first two groups its values mostly lie above the enthalpies. On r²SCAN+rVV10's structures the four shares were 4, 8, 50 and 52% in HSE06-D3(BJ); 11, 10, 39 and 46% in rev-vdW-DF2; 43, 42, 41 and 53% in RPBE; 4, 5, 35 and 24% in ωB97M-V.", "Energies are electronic ones, extrapolated to no smearing, with no zero-point, thermal or entropy terms and no spin–orbit coupling. They hold for this slab and coverage, and the slab's size wasn't varied for this case.", "These are differences between minima. No barrier was calculated, nor any decomposition of the ligands, and each gas is the one written molecule, though some would condense or form larger ones."], "values": [{"quantity": "energy for the atom to leave as its plain halide", "definition": "[the starting surface] → [the surface without its Li atom and 1 F] + LiF", "eV": {"r²SCAN+rVV10": 4.18, "HSE06-D3(BJ)": 4.22, "rev-vdW-DF2": 3.79, "RPBE": 3.25, "ωB97M-V": 4.07}, "agreement": "The 4 methods with dispersion agree on the sign, and span 0.43 eV, or 10% of r²SCAN+rVV10's value. RPBE, without dispersion, has the same sign as r²SCAN+rVV10."}, {"quantity": "energy of the whole removal from this site", "definition": "[the starting surface] + 2 NH₃ → [the surface without its Li atom and 1 F] + LiF(NH₃)₂", "eV": {"r²SCAN+rVV10": 2.52, "HSE06-D3(BJ)": 2.57, "rev-vdW-DF2": 2.24, "RPBE": 1.88, "ωB97M-V": 2.46}, "agreement": "The 4 methods with dispersion agree on the sign, and span 0.33 eV, or 13% of r²SCAN+rVV10's value. RPBE, without dispersion, has the same sign as r²SCAN+rVV10."}, {"quantity": "energy of the whole removal from the bulk crystal", "definition": "[one Li atom's share of the bulk crystal] + 2 NH₃ → LiF(NH₃)₂", "eV": {"r²SCAN+rVV10": 1.36, "HSE06-D3(BJ)": 1.47, "rev-vdW-DF2": 1.18, "RPBE": 0.96, "ωB97M-V": 1.33}, "agreement": "The 4 methods with dispersion agree on the sign, and span 0.29 eV, or 21% of r²SCAN+rVV10's value. RPBE, without dispersion, has the same sign as r²SCAN+rVV10."}], "notes": ["In 144 relaxations, from the site as it was prepared, the potential found no minimum for the Li atom with 2 NH₃ on it, or for a state on the way to it. Most often a ligand was no longer bonded to the reacting atom. So the values that need it aren't given."], "states": {"about": "All of these are r²SCAN+rVV10's, unless a key names another method. An atom's number is its place in the cell, and a bonded neighbour is any atom within about 1.3 times the sum of the covalent radii. A slab's gap and edges are those of the whole thin slab at its k-points, surface states and underside included, so they aren't the material's own. Where a molecule has no bound empty level, its LUMO is a state of its box. The dipole is the whole cell's, and is positive where its positive end is on top. Numbers differ from state to state. Positions are those of the reacting atom, its ligands and their bonded neighbours, or of the atoms around a vacancy, with the vacuum along +z.", "each": [{"state": "the starting surface", "formula": "Li₇₅F₇₅", "bonded_neighbours_Å": {"Li52": "F110 1.95, F129 1.99, F124 1.99, F122 1.99, F123 1.99"}, "bonds_that_tie_it_to_the_surface_Å": {"Li52": [1.95, 1.99, 1.99, 1.99, 1.99]}, "bader_charges_e": {"Li52": 0.92}, "gap_eV": {"r²SCAN+rVV10": 7.77, "HSE06-D3(BJ)": 8.75}, "band_edges_from_the_vacuum_eV": {"r²SCAN+rVV10": {"highest_filled": -8.18, "lowest_empty": -0.41}, "HSE06-D3(BJ)": {"highest_filled": -9.27, "lowest_empty": -0.53}}, "dipole_e_Å": -0.02, "positions_Å": "Li52 5.80 5.79 13.93; F110 5.79 5.79 11.98; F122 6.81 7.50 13.99; F123 4.77 4.09 13.99; F124 7.50 4.77 13.99; F129 4.09 6.81 13.99"}, {"state": "the surface with 1 NH₃ on its Li atom", "formula": "Li₇₅NH₃F₇₅", "other_starts_relaxed_by_dft_lie_higher_by_eV": [0.19], "bonded_neighbours_Å": {"Li52": "F122 1.99, F129 2.03, F124 2.03, F123 2.08, F110 2.18, N151 2.14"}, "bonds_that_tie_it_to_the_surface_Å": {"Li52": [1.99, 2.03, 2.03, 2.08, 2.18]}, "ligands'_bonds_to_metal_atoms_Å": ["NH₃: N151–Li52 2.14"], "rise_from_its_starting_place_Å": 0.24, "bader_charges_e": {"Li52": 0.91, "N151": -1.09, "sum over the ligands": 0.01}, "gap_eV": {"r²SCAN+rVV10": 6.48, "HSE06-D3(BJ)": 7.17}, "dipole_e_Å": 0.34}, {"state": "NH₃", "formula": "NH₃", "bader_charges_e": {"N1": -1.05}}, {"state": "the surface without its Li atom and 1 F", "formula": "Li₇₄F₇₄", "other_starts_relaxed_by_dft_lie_higher_by_eV": [0.29, 0.37], "bonded_neighbours_Å": {"F109": "Li59 1.89, Li22 1.92, Li50 1.93, Li53 1.93, Li51 1.97", "F123": "Li46 1.85, Li73 1.90, Li52 1.90, Li51 1.93", "F121": "Li57 1.85, Li74 1.89, Li73 1.93, Li50 1.95", "F122": "Li61 1.85, Li55 1.89, Li52 1.93, Li53 1.96", "Li59": "F92 1.85, F109 1.89, F112 1.97, F111 1.97, F113 2.01", "Li57": "F130 1.83, F121 1.85, F111 1.93, F126 1.95", "Li61": "F129 1.83, F122 1.85, F112 1.93, F127 1.94", "Li60": "F132 1.81, F127 1.90, F126 1.90, F113 1.91"}, "gap_eV": {"r²SCAN+rVV10": 7.39, "HSE06-D3(BJ)": 8.46}, "dipole_e_Å": -0.04, "positions_Å": "Li57 5.30 8.70 13.92; Li59 4.14 6.78 11.80; Li60 2.19 7.95 13.91; Li61 3.00 4.86 13.92; F109 5.76 5.81 11.91; F121 6.83 7.66 14.01; F122 4.63 3.99 14.01; F123 7.63 4.69 14.00"}, {"state": "LiF(NH₃)₂", "formula": "LiN₂H₆F", "bonded_neighbours_Å": {"Li1": "F2 1.69, H6 2.02, H8 2.02, N3 2.04, N7 2.04"}, "bader_charges_e": {"Li1": 0.9, "F2": -0.9, "N3": -1.18, "N7": -1.18}, "homo_lumo_gap_eV": {"r²SCAN+rVV10": 5.69, "HSE06-D3(BJ)": 6.45}, "positions_Å": "Li1 8.64 7.78 8.18; F2 9.34 6.80 7.00; N3 6.90 6.72 8.22; H4 6.04 6.99 7.76; H5 6.65 6.03 8.92; H6 7.49 6.26 7.52; N7 10.27 9.01 8.30; H8 10.50 8.30 7.59; H9 10.98 8.97 9.02; H10 10.35 9.92 7.86"}, {"state": "LiF", "formula": "LiF", "bonded_neighbours_Å": {"Li1": "F2 1.57"}, "bader_charges_e": {"Li1": 0.93, "F2": -0.93}}]}, "run_times": ["r²SCAN+rVV10 relaxation in our DFT code, with the learned potential PET-MAD choosing the steps, 9 runs (148 to 154 atoms): 31 to 167 s each on 16 vCPUs (AMD EPYC, Intel Xeon).", "r²SCAN+rVV10 single point in our DFT code, with a search for lower electronic states, 9 runs (148 to 154 atoms): 37 to 77 s each on 16 vCPUs (AMD EPYC).", "search for low forms with the learned potential PET-MAD and D3(BJ), 6 runs (148 to 154 atoms): 1,158 to 4,570 s each on 16 vCPUs (AMD EPYC).", "search for low forms with the learned potential PET-MAD and D3(BJ) (150 atoms): 2,398 s on 32 vCPUs (AMD EPYC).", "rev-vdW-DF2 single point in our DFT code, with a search for lower electronic states, 4 runs (148 to 154 atoms): 28 to 196 s each on 16 vCPUs (AMD EPYC, Intel Xeon).", "RPBE single point in our DFT code, with a search for lower electronic states, 4 runs (148 to 154 atoms): 17 to 61 s each on 16 vCPUs (AMD EPYC, Intel Xeon).", "HSE06-D3(BJ) single point in our DFT code, with a search for lower electronic states, 3 runs (148 to 150 atoms): 11 to 21 s each on one H200.", "ωB97M-V single point in our DFT code, with a search for lower electronic states, 3 runs (148 to 150 atoms): 18 to 25 s each on one H200.", "HSE06-D3(BJ) single point in our DFT code, with a search for lower electronic states (154 atoms): 23 s on one H100.", "ωB97M-V single point in our DFT code, with a search for lower electronic states (154 atoms): 40 s on one H100.", "search for a molecule's low forms with the learned potential OrbMol-v2, 3 runs (2 to 10 atoms): 13 to 22 s each on 8 vCPUs (AMD EPYC, Intel Xeon).", "r²SCAN+rVV10 relaxation of a molecule in our DFT code, with the learned potential OrbMol-v2 choosing the steps, 3 runs (2 to 10 atoms): 14 to 46 s each on 16 vCPUs (AMD EPYC, Intel Xeon).", "r²SCAN+rVV10 single point of a molecule in our DFT code, with a search for lower electronic states, 3 runs (2 to 10 atoms): 36 to 123 s each on 8 vCPUs (AMD EPYC, Intel Xeon).", "rev-vdW-DF2 single point of a molecule in our DFT code, with a search for lower electronic states, 3 runs (2 to 10 atoms): 20 to 60 s each on 8 vCPUs (AMD EPYC, Intel Xeon).", "RPBE single point of a molecule in our DFT code, with a search for lower electronic states, 3 runs (2 to 10 atoms): 9 to 31 s each on 8 vCPUs (AMD EPYC, Intel Xeon).", "HSE06-D3(BJ) single point of a molecule in our DFT code, with a search for lower electronic states, 3 runs (2 to 10 atoms): 18 to 110 s each on 8 vCPUs (AMD EPYC, Intel Xeon).", "ωB97M-V single point of a molecule in our DFT code, with a search for lower electronic states, 2 runs (2 to 4 atoms): 49 to 68 s each on 8 vCPUs (AMD EPYC).", "a run of our DFT code that needed more memory (10 atoms): 118 s on 8 vCPUs (Intel Xeon).", "ωB97M-V single point of a molecule in our DFT code, with a search for lower electronic states (10 atoms): 27 s on one H100.", "r²SCAN+rVV10 single point of the bulk crystal in our DFT code, with a search for lower electronic states (2 atoms): 3 s on 16 vCPUs (AMD EPYC).", "rev-vdW-DF2 single point of the bulk crystal in our DFT code, with a search for lower electronic states (2 atoms): 4 s on 16 vCPUs (AMD EPYC).", "RPBE single point of the bulk crystal in our DFT code, with a search for lower electronic states (2 atoms): 3 s on 16 vCPUs (AMD EPYC).", "HSE06-D3(BJ) single point of the bulk crystal in our DFT code, with a search for lower electronic states (2 atoms): 16 s on 16 vCPUs (AMD EPYC).", "ωB97M-V single point of the bulk crystal in our DFT code, with a search for lower electronic states (2 atoms): 17 s on one H200."]}